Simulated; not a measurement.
{"formula": "Pt2AuZn3", "space_group": "P4/mmm", "property": "Bader charges", "method": {"name": "r²SCAN, with Bader's analysis of the density", "program": "our DFT code", "known_error": "In our tests on over 100 crystals, our DFT code's and VASP's mean charges of an element differed by 0.01 e in the median, and by about 0.3 e at most, in perchlorates, where our DFT code's match a calculation with all the electrons."}, "notes": ["A Bader charge is not an oxidation state: in a salt it's usually smaller, and in an alloy it also counts how the atoms share the space.", "Our own script averages the atoms' charges, and gives any maximum of the density on a bond between two like atoms of a non-metal or metalloid to those atoms.", "Electrons between the atoms, as in an electride, count as an atom's unless the density has a maximum there.", "The values leave out spin–orbit coupling."], "structure": {"cell": {"a": 2.865, "c": 10.721}, "sites": [["Pt", "2g", 0, 0, 0.3377], ["Au", "1a", 0, 0, 0], ["Zn", "1d", 0.5, 0.5, 0.5], ["Zn", "2h", 0.5, 0.5, 0.1797]], "relaxed_in": "r²SCAN", "starting_structure": "a calculated one from the Alexandria database"}, "values": {"mean_charges_e": {"Pt": -0.7, "Au": -0.51, "Zn": 0.64}, "mean_basin_volumes_Å3": {"Pt": 18.4, "Au": 19.5, "Zn": 10.6}}, "ground_state": {"method": "r²SCAN", "program": "our DFT code", "energy_above_hull_meV_per_atom": 8, "magnetic_order": "none"}, "run_times": {"this_property": ["Our DFT code, r²SCAN single point with Bader charges (6 atoms, 972 k-points): 21 s on 4 vCPUs (AMD EPYC)."]}}